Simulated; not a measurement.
{"material": "amorphous SiO₂/largely crystalline HfO₂ with an oxide layer of 75% Yb and 25% Sr", "family": "dipole layers between amorphous silica and largely crystalline hafnia", "design": {"dopant": "Yb", "codopant": "Sr", "share": 25}, "added_cations_1e14_per_cm2": {"Sr": 1.81, "Yb": 5.44}, "method": "Learned potentials made this structure. NEP89 quenched the two films, and PET-MAD relaxed them, and then, with every mass set to 25 u, melted the middle of the stack at 5000 K, held it at 3200 K for 4.5 ps, cooled it to 1400 K in 9 ps and then to 100 K, and relaxed it. r²SCAN in VASP at 420 eV (PAW, Γ point, dipole correction) then relaxed it for up to 12 steps, towards 0.12 eV/Å. Atoms tagged 0 stayed where the potentials put them, and those tagged 2 moved as one body. A threshold shift is the vacuum step of a blank, which is the same stack with a layer of HfO₂, less this stack's. The learned potential is poor for open 4f shells, so it melted Lu in place of Yb, and only the DFT relaxation tells the two apart. There Yb is trivalent, with its 4f electrons held in the core, so their levels are left out of the gap. Our DFT code has no PAW file of Eu, Gd or Yb with 4f in the core, so VASP calculated these cells. The undoped ones are our DFT code's.", "check_against_measurements": "This method missed its check: for six elements, differences between mean shifts were 0.32 V off, where 0.25 was allowed and predicting no change gives 0.44. That supports a large change's direction, and not its size. The other quantities are unchecked. Measured with Sr alone, in other stacks: the most negative of five caps of unknown dose (Kirsch et al., Applied Physics Letters, 2008), whose shifts were 0.25 to 0.6 V in size (Sivasubramani et al., VLSI Symposium 2007). No measured shift was compared for Yb.", "limits": "There is no silicon channel, gate metal or fixed charge, and the layer was put at the interface by hand. The potentials have no explicit long-range electrostatics. PET-MAD's energies favour large dipoles more than r²SCAN's do, so it probably exaggerates differences between layers. The slab's free faces can set its gap. The melt's height is fixed by an assumed volume for each oxide, which the added thickness mostly repeats.", "note": "This is one small glass. Its step scatters from glass to glass by 0.6 to 1.2 V, depending on the layer, so only the mean of many is a prediction. A state's shares are of its weight inside VASP's PAW spheres, and another division would give other shares.", "zero_of_the_shifts": "The blank only adds HfO₂ to HfO₂, which should shift nothing, yet its vacuum step lies 0.26 ± 0.05 V from that of the stack with no layer, for an unknown cause. So the zero of these shifts is unsure by about that much, and those from the blank were mostly more negative than the measured ones.", "threshold_shift_of_all_cells_V": {"mean": -0.468, "standard_error": 0.078, "cells": 127, "mean_from_the_stack_with_no_layer": -0.205}, "r2SCAN": {"vacuum_step_hafnia_less_silica_eV": -3.222, "slab_gap_eV": 2.954, "highest_filled_state_shares": {"Si": 0.02, "O": 0.97, "Hf": 0.0, "Yb": 0.0, "Sr": 0.0}, "lowest_empty_state_shares": {"Si": 0.0, "O": 0.14, "Hf": 0.86, "Yb": 0.0, "Sr": 0.0}, "threshold_shift_V": 2.371, "largest_force_left_eV_per_angstrom": 0.249, "dopants": {"Sr": {"effective_coordination_number": 5.28, "oxygen_bond_angstrom": 2.58, "share_of_its_oxygens_on_Si": 0.73, "share_of_its_oxygens_on_Hf": 0.27}, "Yb": {"effective_coordination_number": 5.3, "oxygen_bond_angstrom": 2.208, "share_of_its_oxygens_on_Si": 0.58, "share_of_its_oxygens_on_Hf": 0.5}}, "Si_O_Si_bridges": 41, "oxygens_on_one_Si": 15, "O_O_bonds": 0}, "structure_from_the_learned_potentials": {"cell_angstrom": [10.5, 10.5, 29.0], "elements": "Si O Si O O O O O O Si O O O O Si Si O Si O Si O O O O Si O Si Si O O Si O O Si Si Si O O O Si O Si O O O Si Si Si Si O O O O O O O O O O O Si Si O O Si O O Si O O O O O O O Hf Hf O O Hf O O O Hf O O Hf O Hf O O Hf O Hf O O Hf Hf O O Hf O O Hf O O O O Hf Hf Hf O O O O O Hf O Hf O O O O O O O O Hf Hf O O O Hf Hf Hf O O O O O O Hf Hf O Yb Sr O O O O O Yb O Yb O Yb O Yb O Yb O O Sr", "tags": "0001010000110101000111100111100111110110010100100001100100011101111000111121211111212121212121111122121121212222111221222221121112212212122212221111111111111111111", "positions_angstrom": [[9.522, 5.212, 6.383], [1.116, 10.161, 7.594], [8.882, 2.516, 6.376], [0.54, 9.047, 9.971], [2.77, 6.05, 5.551], [7.169, 2.329, 10.691], [8.828, 3.955, 5.599], [6.67, 3.954, 8.949], [2.35, 8.626, 5.668], [1.227, 9.735, 6.004], [7.274, 0.752, 13.114], [0.743, 5.032, 11.983], [7.623, 1.512, 6.109], [4.448, 8.234, 10.075], [9.323, 7.994, 6.323], [3.283, 4.505, 9.126], [2.025, 3.406, 5.288], [4.542, 7.228, 8.834], [2.175, 1.933, 7.339], [3.573, 0.872, 11.118], [8.754, 0.217, 10.783], [0.527, 1.477, 9.442], [1.408, 9.358, 12.768], [5.944, 7.46, 8.015], [6.15, 8.318, 6.635], [2.376, 1.25, 12.186], [6.499, 8.357, 16.571], [10.109, 7.905, 9.413], [2.792, 0.442, 9.706], [8.635, 5.38, 7.751], [1.447, 2.0, 5.882], [6.467, 9.803, 10.231], [4.928, 1.655, 10.814], [8.646, 1.228, 13.997], [1.165, 5.293, 13.519], [0.355, 4.986, 10.396], [1.71, 0.561, 5.161], [4.29, 3.312, 9.383], [5.943, 8.175, 12.367], [3.375, 7.465, 6.119], [9.518, 6.581, 5.54], [7.974, 1.388, 11.65], [7.717, 8.217, 6.215], [4.165, 5.825, 9.548], [3.365, 7.484, 7.744], [2.111, 4.739, 6.264], [1.968, 8.366, 13.911], [8.258, 4.146, 8.726], [6.875, 0.624, 7.275], [3.033, 4.495, 7.56], [9.944, 7.774, 7.829], [4.341, 10.053, 11.909], [9.409, 4.293, 9.996], [5.924, 9.937, 6.728], [8.842, 2.826, 7.974], [8.553, 8.308, 9.83], [4.935, 7.755, 5.664], [0.576, 4.932, 6.763], [10.242, 9.147, 5.634], [1.158, 6.935, 13.92], [7.969, 9.787, 9.631], [5.774, 2.568, 9.575], [5.98, 1.523, 8.268], [10.362, 4.71, 14.297], [5.362, 9.011, 11.117], [9.278, 1.909, 12.581], [8.413, 4.643, 16.424], [1.67, 0.915, 8.491], [10.326, 1.927, 6.004], [8.086, 10.448, 8.12], [1.783, 4.43, 9.786], [3.58, 8.118, 13.986], [10.192, 3.928, 18.141], [2.861, 1.461, 18.13], [1.391, 4.747, 23.835], [8.531, 0.025, 18.389], [8.397, 6.192, 22.304], [5.012, 4.59, 15.972], [7.881, 9.175, 16.896], [10.2, 7.835, 19.671], [5.348, 9.526, 16.455], [8.335, 9.022, 19.718], [6.64, 2.357, 21.829], [10.175, 2.587, 19.748], [1.385, 2.304, 23.772], [10.301, 9.266, 18.067], [3.14, 3.6, 23.411], [10.148, 1.267, 18.158], [6.641, 3.606, 23.415], [2.627, 4.718, 13.985], [4.894, 9.998, 23.831], [3.2, 2.715, 19.726], [10.138, 7.599, 21.814], [3.317, 8.063, 19.616], [8.406, 1.179, 20.15], [3.091, 9.498, 18.107], [4.664, 0.397, 17.894], [1.398, 10.491, 18.587], [6.644, 10.326, 22.018], [8.397, 10.004, 23.829], [6.611, 2.619, 19.73], [3.144, 5.07, 22.019], [1.449, 8.983, 19.971], [6.632, 7.865, 19.778], [10.141, 10.326, 22.008], [4.912, 3.796, 19.944], [3.139, 2.349, 21.823], [9.66, 0.069, 14.433], [4.895, 0.941, 22.309], [10.144, 8.853, 23.397], [1.392, 0.938, 22.296], [10.133, 2.353, 21.817], [10.128, 6.537, 18.082], [1.182, 2.266, 15.477], [1.226, 6.448, 20.168], [8.393, 2.311, 23.781], [4.895, 6.189, 22.308], [6.679, 4.089, 18.212], [3.146, 8.852, 23.401], [6.655, 7.605, 21.822], [3.148, 7.598, 21.819], [3.146, 10.322, 22.011], [4.888, 4.75, 23.839], [1.335, 1.195, 20.207], [3.156, 4.05, 18.09], [1.394, 7.556, 23.767], [4.869, 1.268, 19.925], [10.212, 3.692, 15.926], [8.537, 5.089, 18.404], [8.404, 7.561, 23.78], [6.644, 5.077, 22.026], [4.755, 1.816, 16.36], [8.392, 0.945, 22.303], [1.394, 6.184, 22.3], [1.461, 5.247, 18.466], [4.887, 2.307, 23.785], [6.417, 7.173, 17.763], [4.9, 7.557, 23.778], [8.394, 4.755, 23.836], [10.143, 5.071, 22.015], [4.97, 6.614, 20.131], [6.65, 8.854, 23.407], [10.14, 3.601, 23.407], [1.395, 9.998, 23.822], [3.041, 3.481, 15.951], [4.787, 6.011, 13.94], [3.042, 6.655, 18.256], [5.181, 9.152, 19.4], [0.157, 6.522, 9.98], [1.326, 4.823, 16.469], [1.557, 9.24, 15.262], [6.565, 3.079, 16.317], [8.359, 2.268, 15.196], [4.857, 5.328, 18.27], [8.437, 3.702, 19.926], [0.587, 0.217, 11.059], [6.829, 1.298, 18.042], [5.316, 9.318, 14.007], [1.415, 3.751, 19.93], [1.221, 0.57, 14.188], [8.313, 6.464, 20.029], [6.42, 7.745, 15.073], [9.988, 8.054, 15.921]]}, "structure_after_r2SCAN": {"cell_angstrom": [10.5, 10.5, 29.0], "elements": "Si O Si O O O O O O Si O O O O Si Si O Si O Si O O O O Si O Si Si O O Si O O Si Si Si O O O Si O Si O O O Si Si Si Si O O O O O O O O O O O Si Si O O Si O O Si O O O O O O O Hf Hf O O Hf O O O Hf O O Hf O Hf O O Hf O Hf O O Hf Hf O O Hf O O Hf O O O O Hf Hf Hf O O O O O Hf O Hf O O O O O O O O Hf Hf O O O Hf Hf Hf O O O O O O Hf Hf O Yb Sr O O O O O Yb O Yb O Yb O Yb O Yb O O Sr", "tags": "0001010000110101000111100111100111110110010100100001100100011101111000111121211111212121212121111122121121212222111221222221121112212212122212221111111111111111111", "positions_angstrom": [[9.522, 5.212, 6.383], [1.116, 10.161, 7.594], [8.882, 2.516, 6.376], [0.475, 9.083, 9.984], [2.77, 6.05, 5.551], [7.178, 2.354, 10.673], [8.828, 3.955, 5.599], [6.67, 3.954, 8.949], [2.35, 8.626, 5.668], [1.227, 9.735, 6.004], [7.234, 0.785, 13.06], [0.684, 5.109, 11.908], [7.623, 1.512, 6.109], [4.372, 8.278, 10.024], [9.323, 7.994, 6.323], [3.279, 4.511, 9.117], [2.025, 3.406, 5.288], [4.542, 7.228, 8.834], [2.175, 1.933, 7.339], [3.555, 0.96, 11.086], [8.724, 0.196, 10.765], [0.517, 1.5, 9.419], [1.277, 9.509, 12.716], [5.944, 7.46, 8.015], [6.15, 8.318, 6.635], [2.384, 1.35, 12.18], [6.308, 8.598, 16.321], [10.089, 7.914, 9.4], [2.804, 0.496, 9.688], [8.635, 5.38, 7.751], [1.447, 2.0, 5.882], [6.436, 9.829, 10.167], [4.936, 1.732, 10.854], [8.575, 1.294, 13.959], [1.015, 5.474, 13.421], [0.347, 5.001, 10.327], [1.71, 0.561, 5.161], [4.288, 3.322, 9.369], [5.865, 8.233, 12.285], [3.375, 7.465, 6.119], [9.518, 6.581, 5.54], [7.961, 1.383, 11.604], [7.717, 8.217, 6.215], [4.164, 5.831, 9.565], [3.365, 7.484, 7.744], [2.111, 4.739, 6.264], [1.862, 8.51, 13.843], [8.258, 4.146, 8.726], [6.875, 0.624, 7.275], [3.033, 4.495, 7.56], [9.944, 7.774, 7.829], [4.296, 10.109, 11.83], [9.395, 4.298, 9.989], [5.924, 9.937, 6.728], [8.842, 2.826, 7.974], [8.522, 8.282, 9.829], [4.935, 7.755, 5.664], [0.576, 4.932, 6.763], [10.242, 9.147, 5.634], [1.001, 7.11, 13.826], [7.952, 9.763, 9.604], [5.772, 2.589, 9.551], [5.98, 1.523, 8.268], [10.15, 4.921, 14.124], [5.309, 9.061, 11.025], [9.284, 1.885, 12.54], [8.176, 4.837, 16.144], [1.67, 0.915, 8.491], [10.326, 1.927, 6.004], [8.086, 10.448, 8.12], [1.786, 4.42, 9.782], [3.457, 8.231, 13.857], [9.95, 4.271, 17.872], [2.636, 1.764, 17.787], [1.133, 5.074, 23.466], [8.304, 0.344, 18.065], [8.138, 6.519, 21.936], [4.823, 4.827, 15.719], [7.639, 9.478, 16.652], [9.95, 8.153, 19.313], [5.123, 9.736, 16.182], [8.093, 9.335, 19.392], [6.381, 2.683, 21.46], [9.935, 2.901, 19.404], [1.127, 2.63, 23.403], [10.046, 9.599, 17.76], [2.882, 3.926, 23.042], [9.903, 1.608, 17.812], [6.383, 3.933, 23.046], [2.486, 4.907, 13.86], [4.636, 10.324, 23.462], [2.964, 3.016, 19.374], [9.88, 7.926, 21.445], [3.086, 8.369, 19.26], [8.168, 1.49, 19.81], [2.875, 9.815, 17.801], [4.438, 0.672, 17.579], [1.166, 10.788, 18.224], [6.386, 10.653, 21.649], [8.139, 10.331, 23.46], [6.368, 2.932, 19.39], [2.886, 5.397, 21.65], [1.217, 9.279, 19.598], [6.408, 8.181, 19.448], [9.883, 10.652, 21.638], [4.672, 4.088, 19.618], [2.881, 2.676, 21.454], [9.59, 0.178, 14.488], [4.636, 1.267, 21.94], [9.886, 9.18, 23.028], [1.134, 1.264, 21.927], [9.875, 2.68, 21.448], [9.854, 6.856, 17.747], [0.98, 2.499, 15.277], [0.957, 6.758, 19.826], [8.134, 2.638, 23.412], [4.636, 6.515, 21.939], [6.434, 4.386, 17.909], [2.888, 9.178, 23.032], [6.396, 7.931, 21.454], [2.89, 7.924, 21.45], [2.888, 10.649, 21.642], [4.63, 5.076, 23.47], [1.085, 1.494, 19.848], [2.933, 4.37, 17.8], [1.136, 7.883, 23.398], [4.622, 1.568, 19.588], [9.996, 3.889, 15.722], [8.282, 5.393, 18.084], [8.146, 7.887, 23.41], [6.385, 5.404, 21.656], [4.542, 2.049, 16.032], [8.134, 1.271, 21.934], [1.135, 6.51, 21.932], [1.233, 5.546, 18.153], [4.629, 2.633, 23.416], [6.231, 7.407, 17.494], [4.641, 7.884, 23.408], [8.135, 5.081, 23.467], [9.885, 5.398, 21.646], [4.722, 6.944, 19.792], [6.391, 9.181, 23.038], [9.882, 3.927, 23.038], [1.137, 10.324, 23.453], [2.846, 3.726, 15.696], [4.72, 6.167, 13.6], [2.798, 6.963, 17.931], [4.976, 9.46, 19.033], [0.178, 6.531, 9.903], [1.102, 5.045, 16.213], [1.481, 9.417, 15.185], [6.368, 3.335, 16.036], [8.233, 2.424, 15.054], [4.634, 5.624, 17.934], [8.186, 4.004, 19.594], [0.513, 0.267, 11.026], [6.594, 1.61, 17.722], [5.155, 9.486, 13.837], [1.184, 4.044, 19.601], [1.176, 0.748, 14.1], [8.067, 6.773, 19.712], [6.318, 7.945, 14.856], [9.725, 8.328, 15.578]]}, "run_times": ["melt and quench of 2 cells with the learned potential PET-MAD, 64 runs (163 atoms): 2,283 to 5,986 s each on 4 vCPUs (AMD EPYC, Intel Xeon).", "r²SCAN relaxation in VASP, 127 runs (163 atoms): 1,312 to 5,011 s each on 16 vCPUs (AMD EPYC, Intel Xeon).", "HSE06 single point in VASP, 4 runs (163 atoms): 970 to 1,998 s each on 16 vCPUs (AMD EPYC)."]}